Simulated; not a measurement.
{"material": "monolayer InSe on PtTe", "family": "contacts to monolayer semiconductors", "design": {"channel": "InSe", "contact": "PtTe", "face": null}, "system": "monolayer InSe on PtTe", "channel": "InSe", "contact": "PtTe", "contact_structure": "rhombohedral", "contact_face": "(0001)", "method": "One unstrained sheet on a slab of the contact, relaxed in r²SCAN+rVV10 by our DFT code, with 0.1 eV of Gaussian smearing, from a structure that the learned potential PET-MAD had chosen and relaxed. The free sheet's HSE06 band edges, with spin–orbit shifts from r²SCAN in VASP, are placed by the electrostatic potential at the sheet's innermost atoms. The values are the cells' weighted mean.", "check_against_measurements": {"summary": "Against published spectra of 18 monolayers on clean conductors (such as those of Bruix et al.), hole barriers were 0.20 eV off (root mean square, and 0.64 at worst), and the change from one channel to another 0.13 eV off, while three monolayer transistors' electron barriers (Xing et al. and Liu et al.) were 0.16 to 0.63 eV under the calculated ones. The change from one contact to another is much less sure: in those spectra it was 0.23 eV off, no better than predicting no change (0.20), and in devices, mostly of thicker flakes that were calculated as one sheet, it was 0.34 eV off against 0.42, a gain that rests on one laboratory's series, with only 5 of 14 large calculated changes measured at half their size or more. One more measured contact gave no result, as its relaxation didn't settle. A later comparison, with one spectrum each of MoSSe, WSSe, PtTe₂, phosphorene, arsenene and PbI₂ (such as that of Sakano et al.), was worse: their hole barriers were 0.38 eV off (0.73 for phosphorene), and a change of channel 0.41 eV, against 0.73 for predicting none. Beyond those, only the dichalcogenides of Mo and W, PtSe₂, InSe and GaSe were compared. The other properties, the metallic compounds and most of the other contacts weren't.", "properties": {"electron barrier": {"bar": "missed, with an error of 0.23 eV in a change of contact in spectra, against 0.20 for predicting no change, though it met the bar in devices and, over all the spectra, for a change of channel", "least_change_taken_as_resolved": "0.45 eV"}, "hole barrier": {"bar": "missed, with an error of 0.23 eV in a change of contact in spectra, against 0.20 for predicting no change, though it met the bar in devices and, over all the spectra, for a change of channel", "least_change_taken_as_resolved": "0.45 eV"}}, "failed": {"a barrier's change between two contacts, against spectra": "an error in a change of 0.23 eV, against a bar of 0.40 and 0.20 for predicting no change, though it beat that against devices"}}, "limits": "This is an ideal, clean and static contact to an undoped sheet, unlike a metal that is evaporated straight onto one. The free sheet's edges are moved rigidly, which leaves out the contact's screening of the gap and the mixing of their states. Barriers read from transistors can be far lower. Only pure Fe, Co and Ni have spin, and no charge density wave is looked for, though a contact's free top layer can relax into one. The sheet can shift one thin slab's work function by up to about 0.3 eV.", "caution": "Some of these results are doubtful; see the notes after them.", "definitions": "The electron barrier is the sheet's conduction edge less the Fermi level, and the hole barrier the Fermi level less its valence edge. The spacing is between the two facing planes of atoms. The work of separation parts the two without letting either relax.", "free_sheet": {"structure": "GaSe type", "lattice_A": [4.007, 4.007], "ionisation_energy_eV": 6.473, "electron_affinity_eV": 4.061}, "values": {"electron_barrier_eV": 0.684, "hole_barrier_eV": 1.728, "work_function_of_slab_underside_eV": 4.775, "vacuum_level_change_on_adding_sheet_eV": -0.02, "rigid_work_of_separation_J_per_m2": 0.338, "spacing_between_outer_planes_A": 3.117}, "cells": [{"contact_thickness": "2 layers", "contact_strains": [0.0115, 0.0115], "area_A2": 13.91, "weight": 0.71, "values": {"electron_barrier_eV": 0.703, "hole_barrier_eV": 1.709, "work_function_of_slab_underside_eV": 4.809, "vacuum_level_change_on_adding_sheet_eV": -0.035, "rigid_work_of_separation_J_per_m2": 0.364, "spacing_between_outer_planes_A": 2.97}, "largest_force_eV_per_A": 0.005, "structure_from_learned_potential": {"cell_A": [[4.007, 0.0, 0.0], [-2.004, 3.47, 0.0], [0.0, 0.0, 32.991]], "symbols": ["In", "In", "Se", "Se", "Te", "Pt", "Pt", "Te", "Te", "Pt", "Pt", "Te"], "positions_A": [[2.007, -1.145, 24.707], [2.004, -1.153, 21.905], [2.007, 1.169, 25.991], [2.004, 1.162, 20.612], [-0.008, 0.004, 17.661], [-0.008, 2.316, 16.457], [1.998, 1.161, 14.982], [-0.005, 0.005, 13.765], [0.0, 2.314, 10.908], [2.004, 1.157, 9.68], [0.0, 0.0, 8.202], [0.0, 2.314, 7.0]]}, "structure_after_dft": {"cell_A": [[4.007, 0.0, 0.0], [-2.004, 3.47, 0.0], [0.0, 0.0, 32.991]], "symbols": ["In", "In", "Se", "Se", "Te", "Pt", "Pt", "Te", "Te", "Pt", "Pt", "Te"], "positions_A": [[2.001, -1.152, 24.629], [2.002, -1.152, 21.843], [2.001, 1.162, 25.904], [2.002, 1.161, 20.565], [-0.001, 0.003, 17.595], [-0.001, 2.316, 16.403], [2.002, 1.159, 14.946], [-0.001, 0.002, 13.72], [0.0, 2.314, 11.012], [2.004, 1.157, 9.786], [0.0, 0.0, 8.337], [0.0, 2.314, 7.13]]}}, {"contact_thickness": "2 layers", "contact_strains": [-0.0282, -0.0282], "area_A2": 166.87, "weight": 0.29, "values": {"electron_barrier_eV": 0.638, "hole_barrier_eV": 1.774, "work_function_of_slab_underside_eV": 4.693, "vacuum_level_change_on_adding_sheet_eV": 0.018, "rigid_work_of_separation_J_per_m2": 0.274, "spacing_between_outer_planes_A": 3.475}, "largest_force_eV_per_A": 0.006, "structure_from_learned_potential": {"cell_A": [[0.0, 13.881, 0.0], [-12.021, -6.941, 0.0], [0.0, 0.0, 34.122]], "symbols": ["In", "In", "Se", "Se", "In", "In", "Se", "Se", "In", "In", "Se", "Se", "In", "In", "Se", "Se", "In", "In", "Se", "Se", "In", "In", "Se", "Se", "In", "In", "Se", "Se", "In", "In", "Se", "Se", "In", "In", "Se", "Se", "In", "In", "Se", "Se", "In", "In", "Se", "Se", "In", "In", "Se", "Se", "Te", "Te", "Te", "Te", "Te", "Te", "Te", "Te", "Te", "Te", "Te", "Te", "Te", "Pt", "Pt", "Pt", "Pt", "Pt", "Pt", "Pt", "Pt", "Pt", "Pt", "Pt", "Pt", "Pt", "Pt", "Pt", "Pt", "Pt", "Pt", "Pt", "Pt", "Pt", "Pt", "Pt", "Pt", "Pt", "Pt", "Te", "Te", "Te", "Te", "Te", "Te", "Te", "Te", "Te", "Te", "Te", "Te", "Te", "Te", "Te", "Te", "Te", "Te", "Te", "Te", "Te", "Te", "Te", "Te", "Te", "Te", "Pt", "Pt", "Pt", "Pt", "Pt", "Pt", "Pt", "Pt", "Pt", "Pt", "Pt", "Pt", "Pt", "Pt", "Pt", "Pt", "Pt", "Pt", "Pt", "Pt", "Pt", "Pt", "Pt", "Pt", "Pt", "Pt", "Te", "Te", "Te", "Te", "Te", "Te", "Te", "Te", "Te", "Te", "Te", "Te", "Te"], "positions_A": [[-12.118, 5.433, 25.853], [-12.103, 5.441, 23.059], [-12.124, 7.754, 27.12], [-12.143, 7.764, 21.775], [-8.12, 5.432, 25.825], [-8.117, 5.434, 23.022], [-8.127, 7.741, 27.117], [-8.114, 7.741, 21.716], [-10.12, 8.9, 25.821], [-10.107, 8.905, 23.019], [-10.136, 11.222, 27.083], [-10.127, 11.198, 21.686], [-12.134, 12.369, 25.779], [-12.132, 12.36, 22.969], [-12.117, 14.673, 27.082], [-12.118, 14.684, 21.685], [-6.118, 8.884, 25.83], [-6.104, 8.861, 23.027], [-6.14, 11.2, 27.113], [-6.085, 11.172, 21.749], [-8.124, 12.358, 25.796], [-8.119, 12.341, 22.989], [-8.137, 14.666, 27.092], [-8.123, 14.656, 21.705], [-10.123, 15.84, 25.795], [-10.121, 15.839, 22.986], [-10.113, 18.138, 27.11], [-10.119, 18.178, 21.727], [-2.11, 8.888, 25.822], [-2.097, 8.863, 23.02], [-2.099, 11.196, 27.122], [-2.079, 11.209, 21.79], [-4.116, 12.354, 25.866], [-4.106, 12.329, 23.077], [-4.127, 14.683, 27.122], [-4.133, 14.647, 21.804], [-6.132, 15.84, 25.835], [-6.152, 15.828, 23.037], [-6.123, 18.152, 27.119], [-6.14, 18.131, 21.724], [-2.12, 15.846, 25.852], [-2.13, 15.846, 23.06], [-2.108, 18.174, 27.1], [-2.151, 18.139, 21.727], [-4.128, 19.311, 25.824], [-4.141, 19.295, 23.021], [-4.111, 21.62, 27.116], [-4.103, 21.6, 21.717], [0.003, -0.051, 18.298], [-0.883, 3.72, 18.344], [-3.662, 1.088, 18.283], [-6.488, -1.553, 18.328], [-9.249, -4.29, 18.355], [-1.868, 7.484, 18.362], [-4.584, 4.827, 18.343], [-7.364, 2.162, 18.346], [-10.168, -0.526, 18.394], [-2.816, 11.226, 18.293], [-5.579, 8.568, 18.34], [-8.316, 5.849, 18.346], [-11.117, 3.177, 18.35], [-10.461, 5.291, 16.996], [-11.396, -4.836, 17.0], [-2.155, -0.542, 16.954], [-4.979, 10.696, 16.985], [-7.724, 7.99, 17.004], [-0.301, 5.887, 17.045], [-3.044, 3.235, 16.99], [-5.84, 0.558, 16.986], [-8.654, -2.14, 17.032], [-1.249, 9.61, 17.007], [-4.016, 6.975, 17.009], [-6.741, 4.282, 17.002], [-9.533, 1.592, 17.039], [-1.529, 1.605, 15.45], [-2.45, 5.381, 15.484], [-5.202, 2.689, 15.459], [-8.01, -0.009, 15.492], [-10.802, -2.675, 15.499], [-3.411, 9.102, 15.468], [-6.158, 6.418, 15.467], [-8.9, 3.709, 15.48], [-11.7, 1.072, 15.505], [-4.326, -1.062, 15.443], [-7.132, -3.743, 15.473], [-9.866, 7.436, 15.464], [-0.605, 11.725, 15.455], [-0.001, -0.014, 14.117], [-0.931, 3.759, 14.139], [-3.687, 1.071, 14.111], [-6.491, -1.615, 14.132], [-9.284, -4.288, 14.143], [-1.837, 7.514, 14.15], [-4.6, 4.831, 14.134], [-7.363, 2.113, 14.141], [-10.173, -0.54, 14.164], [-2.771, 11.221, 14.116], [-5.565, 8.559, 14.132], [-8.309, 5.85, 14.134], [-11.064, 3.188, 14.143], [-10.48, 5.339, 11.212], [-11.405, -4.805, 11.212], [-2.158, -0.534, 11.212], [-4.932, 10.678, 11.212], [-7.706, 8.008, 11.212], [-0.308, 5.873, 11.212], [-3.082, 3.203, 11.212], [-5.857, 0.534, 11.212], [-8.631, -2.136, 11.212], [-1.233, 9.61, 11.212], [-4.007, 6.941, 11.212], [-6.781, 4.271, 11.212], [-9.556, 1.602, 11.212], [-8.939, 3.737, 9.87], [-9.864, 7.474, 9.87], [-0.616, 11.746, 9.87], [-3.391, 9.076, 9.87], [-6.165, 6.407, 9.87], [-10.788, -2.669, 9.87], [-1.541, 1.602, 9.87], [-4.315, -1.068, 9.87], [-7.09, -3.737, 9.87], [-11.713, 1.068, 9.87], [-2.466, 5.339, 9.87], [-5.24, 2.669, 9.87], [-8.014, 0.0, 9.87], [0.0, 0.0, 8.334], [-0.925, 3.737, 8.334], [-3.699, 1.068, 8.334], [-6.473, -1.602, 8.334], [-9.247, -4.271, 8.334], [-1.849, 7.474, 8.334], [-4.624, 4.805, 8.334], [-7.398, 2.136, 8.334], [-10.172, -0.534, 8.334], [-2.774, 11.212, 8.334], [-5.548, 8.542, 8.334], [-8.322, 5.873, 8.334], [-11.097, 3.203, 8.334], [-10.48, 5.339, 7.0], [-11.405, -4.805, 7.0], [-2.158, -0.534, 7.0], [-4.932, 10.678, 7.0], [-7.706, 8.008, 7.0], [-0.308, 5.873, 7.0], [-3.082, 3.203, 7.0], [-5.857, 0.534, 7.0], [-8.631, -2.136, 7.0], [-1.233, 9.61, 7.0], [-4.007, 6.941, 7.0], [-6.781, 4.271, 7.0], [-9.556, 1.602, 7.0]]}, "structure_after_dft": {"cell_A": [[0.0, 13.881, 0.0], [-12.021, -6.941, 0.0], [0.0, 0.0, 34.122]], "symbols": ["In", "In", "Se", "Se", "In", "In", "Se", "Se", "In", "In", "Se", "Se", "In", "In", "Se", "Se", "In", "In", "Se", "Se", "In", "In", "Se", "Se", "In", "In", "Se", "Se", "In", "In", "Se", "Se", "In", "In", "Se", "Se", "In", "In", "Se", "Se", "In", "In", "Se", "Se", "In", "In", "Se", "Se", "Te", "Te", "Te", "Te", "Te", "Te", "Te", "Te", "Te", "Te", "Te", "Te", "Te", "Pt", "Pt", "Pt", "Pt", "Pt", "Pt", "Pt", "Pt", "Pt", "Pt", "Pt", "Pt", "Pt", "Pt", "Pt", "Pt", "Pt", "Pt", "Pt", "Pt", "Pt", "Pt", "Pt", "Pt", "Pt", "Pt", "Te", "Te", "Te", "Te", "Te", "Te", "Te", "Te", "Te", "Te", "Te", "Te", "Te", "Te", "Te", "Te", "Te", "Te", "Te", "Te", "Te", "Te", "Te", "Te", "Te", "Te", "Pt", "Pt", "Pt", "Pt", "Pt", "Pt", "Pt", "Pt", "Pt", "Pt", "Pt", "Pt", "Pt", "Pt", "Pt", "Pt", "Pt", "Pt", "Pt", "Pt", "Pt", "Pt", "Pt", "Pt", "Pt", "Pt", "Te", "Te", "Te", "Te", "Te", "Te", "Te", "Te", "Te", "Te", "Te", "Te", "Te"], "positions_A": [[-12.117, 5.424, 25.82], [-12.106, 5.435, 23.04], [-12.125, 7.744, 27.08], [-12.141, 7.757, 21.77], [-8.12, 5.425, 25.802], [-8.12, 5.434, 23.015], [-8.126, 7.733, 27.086], [-8.117, 7.739, 21.715], [-10.119, 8.893, 25.795], [-10.11, 8.905, 23.009], [-10.136, 11.212, 27.056], [-10.133, 11.2, 21.694], [-12.134, 12.362, 25.763], [-12.135, 12.365, 22.97], [-12.118, 14.668, 27.052], [-12.123, 14.683, 21.69], [-6.118, 8.876, 25.804], [-6.111, 8.865, 23.019], [-6.136, 11.193, 27.077], [-6.1, 11.175, 21.745], [-8.125, 12.35, 25.776], [-8.126, 12.345, 22.986], [-8.137, 14.66, 27.059], [-8.122, 14.656, 21.707], [-10.124, 15.832, 25.769], [-10.123, 15.836, 22.978], [-10.115, 18.13, 27.075], [-10.117, 18.17, 21.724], [-2.109, 8.88, 25.792], [-2.101, 8.87, 23.006], [-2.1, 11.19, 27.08], [-2.089, 11.211, 21.78], [-4.117, 12.348, 25.83], [-4.116, 12.338, 23.053], [-4.127, 14.674, 27.082], [-4.131, 14.656, 21.792], [-6.133, 15.832, 25.806], [-6.15, 15.832, 23.022], [-6.123, 18.143, 27.085], [-6.138, 18.137, 21.723], [-2.119, 15.838, 25.82], [-2.127, 15.848, 23.042], [-2.109, 18.163, 27.069], [-2.145, 18.145, 21.728], [-4.128, 19.301, 25.8], [-4.139, 19.299, 23.013], [-4.11, 21.612, 27.081], [-4.109, 21.605, 21.719], [0.001, -0.039, 18.225], [-0.901, 3.721, 18.264], [-3.679, 1.08, 18.211], [-6.486, -1.574, 18.249], [-9.249, -4.29, 18.273], [-1.87, 7.474, 18.28], [-4.604, 4.819, 18.262], [-7.381, 2.156, 18.266], [-10.172, -0.532, 18.303], [-2.809, 11.212, 18.218], [-5.576, 8.553, 18.261], [-8.32, 5.854, 18.266], [-11.114, 3.183, 18.268], [-10.469, 5.304, 16.937], [-11.401, -4.825, 16.944], [-2.159, -0.543, 16.912], [-4.969, 10.683, 16.929], [-7.722, 7.993, 16.94], [-0.307, 5.88, 16.976], [-3.063, 3.225, 16.934], [-5.855, 0.549, 16.934], [-8.651, -2.141, 16.966], [-1.245, 9.602, 16.948], [-4.017, 6.96, 16.944], [-6.761, 4.278, 16.94], [-9.547, 1.593, 16.971], [-1.538, 1.602, 15.398], [-2.458, 5.365, 15.416], [-5.221, 2.679, 15.401], [-8.018, -0.009, 15.423], [-10.803, -2.673, 15.428], [-3.406, 9.091, 15.405], [-6.165, 6.412, 15.401], [-8.919, 3.714, 15.413], [-11.707, 1.066, 15.431], [-4.328, -1.066, 15.393], [-7.124, -3.742, 15.408], [-9.873, 7.448, 15.403], [-0.613, 11.728, 15.4], [-0.008, -0.013, 14.073], [-0.933, 3.749, 14.088], [-3.695, 1.068, 14.068], [-6.49, -1.611, 14.082], [-9.278, -4.283, 14.091], [-1.844, 7.498, 14.094], [-4.611, 4.82, 14.085], [-7.38, 2.117, 14.089], [-10.177, -0.541, 14.105], [-2.777, 11.218, 14.071], [-5.564, 8.554, 14.084], [-8.32, 5.855, 14.086], [-11.081, 3.189, 14.091], [-10.48, 5.339, 11.264], [-11.405, -4.805, 11.264], [-2.158, -0.534, 11.264], [-4.932, 10.678, 11.264], [-7.706, 8.008, 11.264], [-0.308, 5.873, 11.264], [-3.082, 3.203, 11.264], [-5.857, 0.534, 11.264], [-8.631, -2.136, 11.264], [-1.233, 9.61, 11.264], [-4.007, 6.941, 11.264], [-6.781, 4.271, 11.264], [-9.556, 1.602, 11.264], [-8.939, 3.737, 9.941], [-9.864, 7.474, 9.941], [-0.616, 11.746, 9.941], [-3.391, 9.076, 9.941], [-6.165, 6.407, 9.941], [-10.788, -2.669, 9.941], [-1.541, 1.602, 9.941], [-4.315, -1.068, 9.941], [-7.09, -3.737, 9.941], [-11.713, 1.068, 9.941], [-2.466, 5.339, 9.941], [-5.24, 2.669, 9.941], [-8.014, 0.0, 9.941], [0.0, 0.0, 8.411], [-0.925, 3.737, 8.411], [-3.699, 1.068, 8.411], [-6.473, -1.602, 8.411], [-9.247, -4.271, 8.411], [-1.849, 7.474, 8.411], [-4.624, 4.805, 8.411], [-7.398, 2.136, 8.411], [-10.172, -0.534, 8.411], [-2.774, 11.212, 8.411], [-5.548, 8.542, 8.411], [-8.322, 5.873, 8.411], [-11.097, 3.203, 8.411], [-10.48, 5.339, 7.092], [-11.405, -4.805, 7.092], [-2.158, -0.534, 7.092], [-4.932, 10.678, 7.092], [-7.706, 8.008, 7.092], [-0.308, 5.873, 7.092], [-3.082, 3.203, 7.092], [-5.857, 0.534, 7.092], [-8.631, -2.136, 7.092], [-1.233, 9.61, 7.092], [-4.007, 6.941, 7.092], [-6.781, 4.271, 7.092], [-9.556, 1.602, 7.092]]}}], "notes_on_the_results": {"notes": ["the two cells' spacings differ by over 0.5 Å, so they are bound in unlike ways, and their mean is neither one's"]}, "run_times": ["starting structure from the learned potential PET-MAD, 2 runs (12 to 152 atoms): 18 to 50 s each on 16 vCPUs (AMD EPYC).", "r²SCAN+rVV10 relaxation in our DFT code (12 atoms): 82 s on 16 vCPUs (Intel Xeon).", "r²SCAN+rVV10 single point in our DFT code (12 atoms): 34 s on 16 vCPUs (AMD EPYC).", "r²SCAN+rVV10 single points on the whole and its two parts in our DFT code (12 atoms): 62 s on 16 vCPUs (Intel Xeon).", "r²SCAN+rVV10 relaxation in our DFT code (152 atoms): 2,255 s on 60 vCPUs (Intel Xeon).", "r²SCAN+rVV10 single point in our DFT code (152 atoms): 593 s on 60 vCPUs (AMD EPYC).", "r²SCAN+rVV10 single points on the whole and its two parts in our DFT code (152 atoms): 540 s on 60 vCPUs (Intel Xeon)."]}